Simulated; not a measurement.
{"formula": "TiV4W2", "space_group": "P1", "property": "Bader charges", "method": {"name": "r²SCAN, with Bader's analysis of the density", "program": "our DFT code", "known_error": "In our tests on over 100 crystals, our DFT code's and VASP's mean charges of an element differed by 0.01 e in the median, and by about 0.3 e at most, in perchlorates, where our DFT code's match a calculation with all the electrons."}, "notes": ["Sites are numbered by element in the order of the structure's list, and are given only where an element's atoms differ by 0.05 e or more.", "A Bader charge is not an oxidation state: in a salt it's usually smaller, and in an alloy it also counts how the atoms share the space.", "Our own script averages the atoms' charges, and gives any maximum of the density on a bond between two like atoms of a non-metal or metalloid to those atoms.", "Electrons between the atoms, as in an electride, count as an atom's unless the density has a maximum there.", "The values leave out spin–orbit coupling.", "The remaining notes are on the crystal's structure and ground state.", "r²SCAN can give a metal moments that are too large, or that the real one lacks, and can choose the wrong order."], "values": {"mean_charges_e": {"Ti": 0.98, "V": 0.37, "W": -1.23}, "charges_of_unlike_sites_e": {"V1": 0.47, "V2": 0.45, "V3": 0.52, "V4": 0.22, "V5": 0.27, "V6": 0.26, "V7": 0.47, "V8": 0.33}, "mean_basin_volumes_Å3": {"Ti": 11.0, "V": 12.1, "W": 21.0}}, "structure": {"cell": {"a": 5.29, "b": 6.878, "c": 6.891, "alpha": 113.51, "beta": 104.92, "gamma": 104.92}, "sites": [["Ti", "1a", 0, 0, 0], ["Ti", "1a", 0.1445, 0.5816, 0.8616], ["V", "1a", 0.0725, 0.2926, 0.4322], ["V", "1a", 0.2195, 0.8642, 0.3006], ["V", "1a", 0.3651, 0.4368, 0.1521], ["V", "1a", 0.4334, 0.7235, 0.5831], ["V", "1a", 0.5065, 0.0113, 0.0066], ["V", "1a", 0.638, 0.5732, 0.8585], ["V", "1a", 0.7799, 0.1461, 0.7146], ["V", "1a", 0.9253, 0.7183, 0.5664], ["W", "1a", 0.2813, 0.1485, 0.7204], ["W", "1a", 0.5714, 0.2947, 0.4337], ["W", "1a", 0.7109, 0.8614, 0.2871], ["W", "1a", 0.8664, 0.4342, 0.147]], "relaxed_in": "r²SCAN", "starting_structure": "a calculated one from the Alexandria database"}, "ground_state": {"method": "r²SCAN", "program": "our DFT code", "energy_above_hull_meV_per_atom": 35, "magnetic_order": "antiferromagnetic"}, "run_times": {"this_property": ["Our DFT code, r²SCAN single point with Bader charges (28 atoms, 245 k-points, spin-polarised): 39 min on 16 vCPUs (AMD EPYC)."]}}